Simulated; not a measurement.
{"formula": "Sr2LuRhO6", "space_group": "P2_1/c", "property": "electric field gradients and quadrupole couplings", "method": {"name": "r²SCAN", "program": "dft", "known_error": "In our tests on 74 crystals, none a known magnet or with a U, 83 quadrupole couplings lay typically 10% from the measured ones, but small ones can be far off, and in four salts with nearly degenerate d orbitals Fe's Mössbauer splittings were mostly 1.6 to 3 times too large."}, "notes": ["The gradients are for atoms at rest. Vzz is the tensor's principal value of largest size. A coupling is the size of eQVzz/h, for the isotope's tabulated quadrupole moment Q (Stone, IAEA, INDC(NDS)-0833, 2021). A site's number counts its element's sites in the structure's order.", "Spin–orbit coupling is left out, which can move the gradients at and beside Lu. In our tests it moved some heavy elements' by next to nothing, and Bi's in Bi₂Se₃ by over half.", "The gradients are those of the magnetic state, whose order, uneven filling of the orbitals or slight distortion can give a site a gradient or an asymmetry that the structure's symmetry forbids. Where it makes a site's atoms differ, the largest is given. An NQR line leaves out the hyperfine field of that order, which would split it.", "The remaining notes are on the crystal's structure and ground state.", "Without a U, r²SCAN can turn an insulating oxide or halide with moments into a metal.", "r²SCAN can give a metal moments that are too large, or that the real one lacks, and can choose the wrong order."], "caution": "Some of these results are doubtful; see the notes after them.", "values": {"sites": {"Sr": {"Vzz_1e21_V_per_m2": -3.91, "asymmetry": 0.71, "isotope": "87Sr", "quadrupole_coupling_size_MHz": 28.9, "highest_NQR_line_MHz": 4.61}, "Lu": {"Vzz_1e21_V_per_m2": 1.63, "asymmetry": 0.74, "isotope": "175Lu", "quadrupole_coupling_size_MHz": 137, "highest_NQR_line_MHz": 27.7}, "Rh": {"Vzz_1e21_V_per_m2": -1.47, "asymmetry": 0.73}, "O1": {"Vzz_1e21_V_per_m2": 7.33, "asymmetry": 0.11, "Vzz_axis": "towards a neighbouring Rh", "isotope": "17O", "quadrupole_coupling_size_MHz": 4.54, "highest_NQR_line_MHz": 1.36}, "O2": {"Vzz_1e21_V_per_m2": 7.25, "asymmetry": 0.14, "Vzz_axis": "towards a neighbouring Rh", "isotope": "17O", "quadrupole_coupling_size_MHz": 4.49, "highest_NQR_line_MHz": 1.34}, "O3": {"Vzz_1e21_V_per_m2": 7.36, "asymmetry": 0.17, "Vzz_axis": "towards a neighbouring Rh", "isotope": "17O", "quadrupole_coupling_size_MHz": 4.56, "highest_NQR_line_MHz": 1.36}}}, "structure": {"cell": {"a": 5.728, "b": 5.726, "c": 9.887, "beta": 125.11}, "sites": [["Sr", "4e", 0.2563, 0.0269, 0.751], ["Lu", "2a", 0, 0, 0], ["Rh", "2d", 0.5, 0, 0.5], ["O", "4e", 0.2002, 0.0106, 0.2629], ["O", "4e", 0.2651, 0.7073, 0.0326], ["O", "4e", 0.3279, 0.2306, 0.0333]], "relaxed_in": "r²SCAN", "starting_structure": "a guess, made by putting other elements into another crystal's structure, and relaxing or resizing it with learned potentials"}, "ground_state": {"method": "r²SCAN", "program": "dft", "energy_above_hull_meV_per_atom": 0, "magnetic_order": "ferromagnetic"}, "notes_on_the_results": {"notes": ["By Löwdin's projections, O1's p orbital along the axis of Vzz holds 1.52 electrons, and the two across it 1.70 each on average; O2's p orbital along the axis of Vzz holds 1.52 electrons, and the two across it 1.70 each on average; O3's p orbital along the axis of Vzz holds 1.52 electrons, and the two across it 1.70 each on average. These counts move charge from anions to cations, so they compare only between sites with like neighbours, and to about 0.03 electron. In our tests an imbalance of under 0.2 electron followed the gradient poorly.", "At Sr, Lu and Rh, a coarser mesh of k-points may change the gradient by up to a quarter, or by 0.04 × 10²¹ V/m² where it is small.", "The remaining notes are on the crystal's structure and ground state.", "The ground state leaves out spin–orbit coupling, which is strong on Rh, and can change or remove the moments, and with them the order and any gap."]}, "run_times": {"this_property": ["r²SCAN single point with electric field gradients, 2 runs (20 atoms, spin-polarised): 1.9 min (756 k-points) and 2.1 min (350 k-points) on 16 vCPUs.", "r²SCAN single point (20 atoms, 400 k-points, spin-polarised): 2.3 min on 16 vCPUs (Intel Xeon).", "Together these used 1.7 vCPU-hours."]}}